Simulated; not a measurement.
{"formula": "Ca2PaPuN4", "space_group": "P2/m", "property": "plasma frequency and Fermi velocity", "method": {"name": "r²SCAN", "program": "The DFT code and BoltzTraP2 26.3.1", "known_error": "In our tests on 28 metals, its plasma frequencies missed the measured ones by 13% in the median and were mostly too high, most of all in the magnets Fe and FeSn, at 1.7 and 2.6 times the measured."}, "notes": ["BoltzTraP2 interpolated the bands from 3430 irreducible k-points. The sums over the Fermi surface are at 300 K, without spin–orbit coupling. The plasma frequency is Drude's, unscreened. All electrons are taken to have one mean free path λ, which isn't calculated. Correlations that make electrons heavier are left out.", "In reality an actinide's 5f bands are much changed by spin–orbit coupling and by correlation, which are left out, so these figures are only a rough guide wherever those bands reach the Fermi level.", "These are the figures of the magnetic order that is given, and can change much with that order.", "The remaining notes are on the crystal's structure and ground state.", "Few compounds of Pa have been made, so a missing competing phase is likelier than usual.", "A partly filled 5f shell has several states in r²SCAN, and a calculation can end in one that is up to 0.1 eV per atom above the lowest, with another gap and another ranking of the magnetic orders. In our tests, r²SCAN's volumes for metals with moments on plutonium ran from 6% too small to 10% too large.", "The ground state's moments on plutonium are the spins alone, without the orbital moments that spin–orbit coupling brings. The real moments on plutonium, and their order, may be quite different, and in many such metals they vanish.", "DFT can miss strong correlation in the 5f bands of protactinium and plutonium, so the real states at the Fermi level may be quite different.", "r²SCAN can give a metal moments that are too large, or that the real one lacks, and can choose the wrong order."], "caution": "Some of these results are doubtful; see the notes after them.", "values": {"plasma_frequency_eV": 1.11, "rms_fermi_velocity_1e5_m_per_s": 2.79, "resistivity_times_mean_free_path_1e-16_ohm_m2": 120, "lowest_plasma_frequency_eV": 0.7, "highest_plasma_frequency_eV": 1.57, "resistivity_times_mean_free_path_along_best_axis_1e-16_ohm_m2": 61.1, "resistivity_times_mean_free_path_along_worst_axis_1e-16_ohm_m2": 266, "spin_polarisation_of_current_percent": 98}, "structure": {"cell": {"a": 6.05, "b": 3.554, "c": 6.115, "beta": 109.6}, "sites": [["Ca", "1a", 0, 0, 0], ["Ca", "1f", 0, 0.5, 0.5], ["Pa", "1e", 0.5, 0.5, 0], ["Pu", "1g", 0.5, 0, 0.5], ["N", "2m", 0.2801, 0, 0.7734], ["N", "2n", 0.2813, 0.5, 0.2452]], "relaxed_in": "r²SCAN", "starting_structure": "a calculated one from the Alexandria database"}, "ground_state": {"method": "r²SCAN", "program": "dft", "energy_above_hull_meV_per_atom": 36, "magnetic_order": "ferromagnetic"}, "notes_on_the_results": {"notes": ["The plasma frequency is 1.57 eV along b, 0.86 at 6° from a and 0.70 at 6° from the normal to the ab plane, with a root mean square of 1.11.", "The resistivity times λ is 61.1 × 10⁻¹⁶ Ω m² along b, 201 at 5° from a and 266 at 5° from the normal to the ab plane, with a harmonic mean of 120.", "The mean plasma frequency is 1.11 eV for the majority spin and 0.10 eV for the minority spin, which add in squares. In these sums the two spins have 0.09 and 0.00 states per eV and atom. With one relaxation time, the current's spin polarisation is 98%, in favour of the majority spin.", "In this method it has few carriers, whose number rests on a slight overlap of the bands, so these figures are only rough.", "The remaining notes are on the crystal's structure and ground state.", "The ground state's bands, in r²SCAN, touch or overlap only slightly, and that functional can close a real gap.", "Spin–orbit coupling takes the ground state's density of states at the Fermi level from 0.09 to 0.15 per eV per atom."]}, "run_times": {"this_property": ["r²SCAN single point with band energies, 11 runs (8 atoms, 768 k-points, spin-polarised): from 49 s (bands at 320 k-points) to 1.9 min (bands at 480 k-points) on 16 vCPUs, summing to 13 min.", "BoltzTraP2, band interpolation and Boltzmann transport, 3 runs (8 atoms, 7 bands): from 3 s (174 irreducible k-points) to 7 s (1,190 irreducible k-points) on 4 vCPUs (Intel Xeon), summing to 14 s.", "BoltzTraP2, band interpolation and Boltzmann transport (8 atoms, 7 bands, 3,430 irreducible k-points): 28 s on 32 vCPUs (Intel Xeon).", "Together these used 3.7 vCPU-hours."]}}